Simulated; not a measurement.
{"formula": "AgZnGaS3", "space_group": "Cm", "property": "band gap under pressure", "method": {"name": "r²SCAN, from cells of slightly less and more volume with the shape and atoms relaxed, at 0 K", "program": "dft", "known_error": "In our tests of r²SCAN on nine mostly stiff crystals without moments, the gap's dE/d ln V was on average 1.0 eV from the measured one and its dE/dP 7 meV per GPa, though a soft crystal's error per GPa can be many times that."}, "notes": ["The remaining notes are on the crystal's structure and ground state.", "r²SCAN puts Cu's and Ag's filled d levels too high, so such a compound's gap is typically 0.6 to 1.1 eV too narrow, and can close."], "structure": {"cell": {"a": 12.933, "b": 3.798, "c": 5.666, "beta": 115.86}, "sites": [["Ag", "2a", 0, 0, 0], ["Zn", "2a", 0.3326, 0, 0.3155], ["Ga", "2a", 0.6638, 0, 0.6643], ["S", "2a", 0.1777, 0, 0.4378], ["S", "2a", 0.4986, 0, 0.6981], ["S", "2a", 0.8182, 0, 0.0662]], "relaxed_in": "r²SCAN", "starting_structure": "a calculated one, made by putting other elements into a structure from the Materials Project or the Crystallography Open Database and relaxing it with the learned potential PET-OMat"}, "values": {"gap_slope_with_pressure_meV_per_GPa": 52.2, "gap_slope_with_log_volume_eV": -3.71, "least_direct_gap_slope_with_log_volume_eV": -3.71, "hydrostatic_bulk_modulus_GPa": 71.2}, "ground_state": {"method": "r²SCAN", "program": "dft", "energy_above_hull_meV_per_atom": 22, "band_gap_eV": 1.27, "magnetic_order": "none"}, "notes_on_the_results": {"notes": ["With 2% less and more volume (steps of 0.02 in ln V), and the shape and atoms relaxed, the pressure changes by +1.49 and −1.36 GPa, which is a bulk modulus of 71.2 GPa. Each 1% of volume changes a by 0.33%, b by 0.38% and c by 0.30%, and the angles too.", "The r²SCAN gap changes by +76 meV when squeezed and by −73 meV when stretched, so dE/d ln V is −3.71 eV and dE/dP is 52.2 meV per GPa.", "The least direct gap changes by +76 meV when squeezed and by −73 meV when stretched, so its dE/d ln V is −3.71 eV and its dE/dP is 52.1 meV per GPa."]}, "run_times": {"this_property": ["r²SCAN relaxation in a fixed cell, 7 runs (6 atoms, 320 k-points): from 8 s (2 steps) to 23 s (5 steps) on 16 vCPUs (AMD EPYC), summing to 97 s.", "r²SCAN single point with band energies, 3 runs (6 atoms, 64 k-points, bands at 74 k-points): 12 to 13 s each on 4 vCPUs (AMD EPYC), summing to 37 s.", "Together these used 28 vCPU-minutes."]}}